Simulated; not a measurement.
{"fragment": "SiBrCl", "formula": "SiBrCl", "face": "C54-TiSi₂(111)", "about": "Part of a network of reactions for the thermal atomic layer deposition of TiSi2 on itself. The slab was cut from the crystal at rev-vdW-DF2's lattice (a = 4.805, b = 8.267, c = 8.541 Å), and is 6.9 Å thick, with its lowest 42% of atoms held and Si outermost. In rev-vdW-DF2 it had the lowest surface energy of 26 endings of 9 low-index faces that aren't polar, each in its smallest cell, at chemical potentials midway between those of the film's equilibria with its two neighbouring solids. In rev-vdW-DF2's tests of this slab with Cl, CO and an adatom, a finer k-mesh than the energies' moved an energy of adsorption by up to 0.01 eV (1.1%), a wider cell (where the site was the same) by 0.006 eV (0.5%), and more held layers by 0.04 eV (3.5%), where the percentages are of those energies' mean size. The film is taken to be this form of the crystal, though it may grow in another, or be amorphous.", "method": "Plane-wave PAW DFT. rev-vdW-DF2 made the structures and vibrations, from starts that learned potentials proposed, and r²SCAN+rVV10, optB88-vdW and RPBE are single points on those structures. optB88-vdW is close kin to rev-vdW-DF2, so their agreement shows little, and RPBE has no dispersion, so it binds large fragments too weakly. A star marks what is adsorbed. Each fragment is alone in its cell on a clean face, where a film that grows is crowded and rough. Energies are electronic, with no zero-point energy unless they say so. The slab is Ti24Si48, with its lowest 30 atoms held, in a cell of 1.36 nm² by 22.5 Å, with a dipole correction. Its k-mesh is 2×2 shifted for structures and 3×3 for energies, which are extrapolated from a Gaussian smearing of 0.2 eV. Each energy had a search for lower electronic states. rev-vdW-DF2's also tested for a magnet, and the other methods have spin only where it found one. Free molecules and solids were relaxed in rev-vdW-DF2 too, in cells and meshes of their own, and each method has one cutoff for them and the slab. Atoms count as bonded within 1.22 times the sum of their covalent radii plus 0.1 Å, and hollows of different stacking aren't told apart. Wavenumbers are with the slab held still, so by the reduced mass the stretch of a bond to one of its atoms is too low, by up to about half where that atom is much the lighter.", "search": "The learned potential PET-MAD relaxed 112 starts, which were made by docking it at random sites. It then tried 64 changes to the lowest. Another learned potential relaxed 144 more starts. DFT relaxed 5 of the proposed structures.", "known_errors": ["Against 9 binding energies of H, O and small molecules on Ru, Rh and Ir, derived from measurements, the mean absolute error was 0.33 eV (29% of the mean size) in rev-vdW-DF2, 0.49 (43%) in r²SCAN+rVV10, 0.33 (29%) in optB88-vdW and 0.29 (25%) in RPBE. In rev-vdW-DF2, all of them were too strong. RPBE's error is mostly that of NH₃ and two alkanes, which it binds too weakly or not at all. In rev-vdW-DF2, 7 differences between them of over 0.2 eV (0.61 on average) were 25% off, and 100% had the right sign. So rev-vdW-DF2 missed our pass mark (0.2 eV and 25%, with differences under 50% off and 85% right in sign). Trends between faces are barely tested. No measured case had a halogen, a precursor or a large ligand, or was on Mo or a compound.", "A random 75 early fragments were searched again, about three times as hard and from another seed. In rev-vdW-DF2 that found a state over 0.1 eV lower (3% of a mean formation energy) in 6 of them, by at most 0.8 eV. The larger ones among them had had about 50 to 65 starts on PET-MAD, where later ones have 112."], "first_starts_that_became_something_else_on_PET-MAD": {"SiCl* + Br*": 6, "SiBr* + Cl*": 3}, "formation_energy_eV": {"reaction": "HCl(g) + SiH4(g) + HBr(g) → SiBrCl* + 3 H2(g)", "rev-vdW-DF2": -2.21, "r²SCAN+rVV10": -2.17, "optB88-vdW": -2.21, "RPBE": -1.38, "range": "0.83 eV, 42% of their mean size (0.04 eV without RPBE)", "signs": "agree"}, "in_rev-vdW-DF2": {"bonded": "Si to 2 Si and 1 Ti", "bonds_to_the_slab_Å": {"Si2–Ti(s)": [2.48], "Si2–Si(s)": [2.55, 2.89]}, "own_bonds_Å": {"Cl1–Si2": 2.1, "Si2–Br3": 2.28}, "bader_charge_e": -0.3, "bader_charges_e": {"Cl1": -0.73, "Si2": 1.05, "Br3": -0.62}, "work_function_eV": {"clean": 4.68, "with_it": 4.9}, "d_band_centre_of_the_bonded_atoms_when_clean_eV": 1.13, "largest_move_of_a_slab_atom_Å": 0.06, "wavenumbers_cm-1": "20 34 56 88 127 177 200 387 479", "poses_and_their_eV_above_it_on_the_structures_mesh": [["Si to 2 Si and 1 Ti", 0.0], ["Si to 1 Si and 1 Ti", 0.04]], "structure_Å": "Cl1 0.00 0.00 2.48; Si2 0.34 1.73 1.34; Br3 1.58 2.94 2.82; Ti(s) -0.33 2.42 -0.95; Si(s) 1.63 0.87 -0.68; Si(s) -2.01 0.75 -0.04"}, "doubts": ["Some of these results are doubtful; see the notes after them."], "notes_on_the_results": {"doubts": ["In DFT 2 of its 5 starts didn't stay whole, and the lowest of those became SiCl* + Br*, so this minimum may be a high and short-lived one, whose energy is no guide to how strongly the face binds it."]}, "run_times": ["a search for a fragment's poses with the learned potential PET-MAD (75 atoms): 250 s on 16 vCPUs (AMD EPYC).", "relaxations with a learned potential, and not DFT (75 atoms): 10 s on one shared H100.", "rev-vdW-DF2 relaxation of a slab, 6 runs (72 to 75 atoms): 25 to 118 s each on 16 vCPUs (AMD EPYC).", "rev-vdW-DF2 single point on a slab, with a search for lower electronic states, 3 runs (72 to 75 atoms): 15 to 200 s each on 16 vCPUs (AMD EPYC).", "r²SCAN+rVV10 single point on a slab, with a search for lower electronic states, 2 runs (72 to 75 atoms): 68 to 129 s each on 16 vCPUs (AMD EPYC).", "optB88-vdW single point on a slab, with a search for lower electronic states, 2 runs (72 to 75 atoms): 23 to 35 s each on 16 vCPUs (AMD EPYC).", "RPBE single point on a slab, with a search for lower electronic states, 2 runs (72 to 75 atoms): 31 to 34 s each on 16 vCPUs (AMD EPYC).", "rev-vdW-DF2 force constants of an adsorbate by finite differences in the DFT code (75 atoms): 265 s on 16 vCPUs (AMD EPYC)."]}